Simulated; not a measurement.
{"material": "amorphous Ti₄₃Te₅₇ oxide", "family": "optical oxide films and glasses", "design": {"base": "Te", "second": "Ti", "second_percent": 43, "third": null, "third_percent": 0, "fourth": null, "fourth_percent": 0}, "nominal_atomic_percent": {"O": 66.67, "Te": 19.0, "Ti": 14.33}, "method": "One cell of this glass, which learned potentials quenched from the melt and DFT then relaxed. One cell's values scatter about the glass's. Springs kept the hot anions from pairing. So fast a quench leaves more disorder than a real glass has, and the composition may really crystallise or unmix. VASP then calculated the cells in r²SCAN+rVV10 at one k-point, without spin. A cell counts as relaxed if no force is over 0.15 eV/Å. A learned potential proposes how the ions follow a strain or a field, and directions in which it slides are pinned. That can leave one cell's modulus a fifth too high. The moduli are Voigt's averages, an upper bound. Neighbours are counted within 1.32 times the cation's usual distance to its three nearest anions, and their means are over the cations. The mean bond length averages each kind of bond's median. The formation energy is from the elements' crystals and molecules, whose runs had their own cutoff and k-meshes, with no correction. The electrons' responses are plain r²SCAN's. The spectrum is of independent electrons on a finer mesh, with the empty bands raised by HSE06's shift. Tauc's line is fitted where α is 30,000 to 200,000 per cm, and no gap is given where it ends well below the cells' lowest transitions. The index is at 633 nm, from ε∞ in a finite field, with that spectrum's dispersion.", "check_against_measurements": {"summary": "Against measurements on dense films and bulk glasses of oxides and oxynitrides, this method's mean error, and its root-mean-square error in a change, were: density 1% low and 5% (45 cases); Young's modulus 18% low and 21% (29 cases); index 1% high and 3% (34 cases); dielectric constant κ 3% low and 37% (76 cases); Tauc gap 13% low and 23% (31 cases, and 1 with no value). Over amorphous materials of all sorts, they were 1% high and 2% for 50 bond lengths, and 1% high and 13% for 53 coordination numbers. No formation energy or thermal conductivity was compared.", "properties": {"density": {"bar": "met", "least_change_taken_as_resolved": "12%"}, "Young's modulus": {"bar": "missed, with an error in a change of 21% (23% among films), against a bar of 11% and 64% for predicting no change", "least_change_taken_as_resolved": "26%"}, "refractive index": {"bar": "missed, with an error in a change of 4.1% among films, against a bar of 3.5% and 19% for predicting no change", "least_change_taken_as_resolved": "7%"}, "dielectric constant κ": {"bar": "missed, with an error in a change of 37% (45% among films), against a bar of 15% and 90% for predicting no change", "least_change_taken_as_resolved": "57%"}, "Tauc gap": {"bar": "missed, with an error in a change of 23%, against a bar of 9% and 39% for predicting no change", "least_change_taken_as_resolved": "26%"}, "mean bond length": {"bar": "missed, with an error in a change of 2.7% among films, against a bar of 2% and 22% for predicting no change", "least_change_taken_as_resolved": "4%"}, "mean coordination number": {"bar": "missed, with an error in a change of 13% (15% among films), against a bar of 10% and 69% for predicting no change", "least_change_taken_as_resolved": "17%"}}}, "atoms_in_the_cell": {"O": 66, "Te": 19, "Ti": 14}, "density_g_per_cm3": 4.927, "youngs_modulus_gpa": 64.891, "mean_coordination": 4.485, "mean_bond_length_angstrom": 1.93, "formation_energy_ev_per_atom": -2.036, "static_dielectric_constant": 23.228, "refractive_index": 2.284, "tauc_gap_ev": 3.461, "bulk_modulus_gpa": 49.314, "shear_modulus_gpa": 25.334, "electronic_dielectric_constant": 4.885, "hse06_gap_between_levels_at_gamma_ev": 3.528, "failures": [], "structure_from_the_learned_potential": {"cubic_cell_side_angstrom": 11.105, "positions_angstrom": {"O": [[5.366, 5.966, 9.939], [6.531, 6.756, 2.491], [6.753, 2.026, 10.701], [0.602, 9.325, 1.775], [9.867, 0.437, 3.242], [9.794, 3.793, 7.239], [6.139, 3.362, 2.888], [10.819, 4.061, 4.276], [7.391, 6.335, 7.993], [10.363, 0.671, 0.645], [0.092, 7.676, 8.712], [5.915, 10.707, 9.843], [8.848, 9.308, 4.479], [8.535, 10.884, 6.521], [4.67, 6.69, 7.132], [4.467, 10.938, 3.352], [4.025, 9.008, 1.468], [1.402, 10.995, 3.87], [0.136, 4.548, 9.584], [8.588, 2.861, 1.266], [0.713, 2.089, 2.795], [6.739, 8.575, 0.006], [1.634, 3.282, 7.83], [3.674, 10.991, 5.871], [6.111, 1.245, 6.617], [2.088, 9.159, 7.508], [2.031, 0.491, 1.249], [7.705, 0.523, 1.584], [8.825, 8.247, 9.503], [3.154, 7.967, 5.122], [3.491, 3.999, 3.207], [3.536, 0.176, 8.537], [10.432, 1.552, 5.692], [7.186, 7.464, 5.262], [7.432, 3.053, 8.252], [8.686, 10.916, 9.97], [0.372, 9.906, 10.261], [4.027, 1.326, 10.841], [0.118, 6.35, 1.52], [6.465, 3.881, 5.703], [1.89, 2.333, 5.33], [9.305, 8.28, 6.712], [8.579, 6.407, 0.737], [9.699, 2.153, 9.748], [2.947, 5.05, 0.739], [10.804, 0.136, 7.944], [6.022, 9.818, 5.453], [3.613, 8.058, 9.293], [1.921, 6.394, 7.086], [7.031, 0.718, 3.935], [4.883, 5.84, 4.525], [3.9, 3.407, 8.806], [6.642, 9.352, 2.634], [1.823, 5.597, 4.691], [8.647, 2.858, 3.919], [0.429, 8.142, 4.318], [4.57, 2.144, 4.739], [2.653, 6.921, 2.594], [8.947, 9.144, 1.749], [6.939, 9.165, 7.923], [1.71, 7.695, 10.776], [2.658, 5.749, 9.423], [1.322, 1.185, 9.854], [9.186, 6.726, 3.359], [3.723, 4.291, 6.135], [10.328, 6.211, 5.87]], "Te": [[2.095, 5.05, 2.469], [2.065, 3.863, 9.684], [3.769, 6.808, 10.794], [0.473, 4.779, 5.873], [5.731, 7.517, 4.046], [3.262, 2.632, 6.949], [5.23, 10.37, 1.702], [2.616, 11.082, 10.553], [3.87, 9.811, 7.335], [9.429, 3.915, 9.052], [2.17, 8.571, 3.559], [0.017, 8.293, 0.236], [5.757, 5.446, 8.112], [9.406, 7.044, 8.201], [9.633, 5.473, 1.997], [7.567, 2.505, 6.447], [5.445, 1.406, 9.461], [10.382, 10.817, 6.184], [2.458, 1.495, 3.69]], "Ti": [[10.667, 0.359, 9.752], [8.437, 1.452, 0.144], [5.085, 3.851, 4.303], [7.577, 7.904, 1.402], [7.497, 2.217, 2.701], [3.32, 6.224, 5.888], [7.528, 9.221, 6.235], [10.348, 2.251, 4.028], [5.456, 0.413, 4.97], [0.343, 0.165, 1.997], [1.893, 7.551, 8.532], [7.436, 9.579, 9.643], [8.387, 10.377, 2.981], [9.847, 7.67, 4.777]]}}, "structure_relaxed_by_dft": {"cubic_cell_side_angstrom": 11.184, "positions_angstrom": {"O": [[5.336, 6.044, 9.965], [6.632, 6.833, 2.563], [6.779, 1.972, 10.789], [0.589, 9.428, 1.739], [9.956, 0.416, 3.255], [9.866, 3.801, 7.3], [6.205, 3.367, 2.943], [10.894, 4.066, 4.339], [7.407, 6.397, 8.096], [10.434, 0.677, 0.646], [0.074, 7.695, 8.721], [5.958, 10.766, 9.859], [8.928, 9.362, 4.52], [8.619, 10.936, 6.563], [4.714, 6.728, 7.153], [4.523, 11.023, 3.383], [4.059, 9.075, 1.53], [1.428, 11.106, 3.871], [0.116, 4.542, 9.623], [8.611, 2.873, 1.254], [0.707, 2.097, 2.808], [6.811, 8.677, 0.001], [1.619, 3.291, 7.882], [3.741, 11.058, 5.917], [6.172, 1.258, 6.641], [2.114, 9.244, 7.554], [2.035, 0.504, 1.23], [7.797, 0.515, 1.604], [8.898, 8.309, 9.542], [3.17, 8.003, 5.136], [3.554, 4.071, 3.238], [3.556, 0.169, 8.585], [10.484, 1.531, 5.722], [7.235, 7.529, 5.314], [7.486, 3.06, 8.293], [8.742, 10.989, 10.041], [0.311, 9.97, 10.301], [4.061, 1.287, 10.907], [0.118, 6.389, 1.525], [6.509, 3.885, 5.735], [1.891, 2.337, 5.351], [9.366, 8.313, 6.757], [8.661, 6.522, 0.788], [9.759, 2.164, 9.836], [2.966, 5.075, 0.765], [10.86, 0.194, 8.007], [6.095, 9.906, 5.487], [3.607, 8.087, 9.34], [1.998, 6.476, 7.148], [7.097, 0.713, 3.954], [4.948, 5.886, 4.573], [3.862, 3.442, 8.843], [6.685, 9.441, 2.654], [1.829, 5.619, 4.763], [8.744, 2.844, 3.903], [0.452, 8.213, 4.352], [4.597, 2.148, 4.766], [2.641, 6.949, 2.638], [8.995, 9.21, 1.796], [7.024, 9.237, 7.966], [1.692, 7.806, 10.829], [2.603, 5.787, 9.515], [1.321, 1.185, 9.927], [9.321, 6.787, 3.41], [3.747, 4.306, 6.183], [10.429, 6.256, 5.9]], "Te": [[2.143, 5.063, 2.472], [2.034, 3.894, 9.735], [3.749, 6.851, 10.828], [0.462, 4.81, 5.904], [5.79, 7.549, 4.098], [3.262, 2.677, 7.031], [5.258, 10.436, 1.743], [2.612, 11.178, 10.63], [3.899, 9.899, 7.393], [9.484, 3.914, 9.103], [2.2, 8.589, 3.59], [0.007, 8.379, 0.223], [5.784, 5.51, 8.159], [9.464, 7.095, 8.25], [9.711, 5.559, 2.02], [7.609, 2.517, 6.492], [5.49, 1.376, 9.544], [10.463, 10.904, 6.261], [2.455, 1.528, 3.715]], "Ti": [[10.731, 0.375, 9.821], [8.497, 1.451, 0.159], [5.129, 3.856, 4.352], [7.624, 8.004, 1.42], [7.555, 2.216, 2.719], [3.342, 6.246, 5.916], [7.589, 9.283, 6.267], [10.44, 2.246, 4.057], [5.491, 0.419, 5.004], [0.343, 0.162, 1.999], [1.885, 7.638, 8.568], [7.514, 9.646, 9.693], [8.44, 10.454, 3.035], [9.95, 7.737, 4.829]]}}, "run_times": ["melt and quench on the learned potential PET-MAD-S 1.6, 4 runs (99 atoms): 5,686 to 6,747 s each on 4 vCPUs (Intel Xeon).", "r²SCAN+rVV10 relaxation in VASP, 6 runs (99 to 102 atoms): 461 to 3,851 s each on 16 vCPUs (AMD EPYC, Intel Xeon).", "r²SCAN response to a field in VASP, 4 runs (99 to 102 atoms): 1,067 to 1,799 s each on 16 vCPUs (Intel Xeon).", "r²SCAN+rVV10 force constants in VASP, 4 runs (99 to 102 atoms): 490 to 864 s each on 16 vCPUs (AMD EPYC, Intel Xeon).", "r²SCAN+rVV10 elastic constants in VASP, 6 runs (99 to 102 atoms): 972 to 2,303 s each on 16 vCPUs (AMD EPYC, Intel Xeon).", "HSE06 levels in VASP, 4 runs (99 to 102 atoms): 238 to 332 s each on 16 vCPUs (AMD EPYC, Intel Xeon).", "r²SCAN optical spectrum in VASP, 4 runs (99 to 102 atoms): 527 to 937 s each on 16 vCPUs (AMD EPYC, Intel Xeon).", "melt and quench on the learned potential PET-MAD-S 1.6 (with VASP's single points, to correct its pressure), 2 runs (102 atoms): 7,747 to 9,757 s each on 4 vCPUs (AMD EPYC)."]}